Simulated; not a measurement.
{"formula": "C4H14Cl2N2OV", "space_group": "C2/c", "property": "relaxed structure and formation energy", "method": {"name": "r²SCAN+rVV10", "program": "dft", "known_error": "On molecular and organic crystals with hydrogen in our tests, none with a Hubbard U, it put 14 formation energies 0.1 eV per atom below their measured enthalpies, and made volumes 5% too small, on average. Its competing phases and elements may have used any of our builds. Put on one zero, their energies agreed within 0.13 meV per atom in nine of ten, but about one magnetic run in fifty ended in another state."}, "notes": ["The hull is built from a list of measured and predicted phases of these elements, in the same method. Most of those were relaxed by a learned potential and then loosely by DFT, which in a few left the potential's cell as it was.", "In our tests the cohesive energies of 22 transition metals missed by 0.4 eV per atom on average, and a compound carries its elements' errors in proportion.", "The formation energy leaves out zero-point energy, which matters with so much hydrogen, and in our tests those of compounds rich in N–H bonds lay 0.06 to 0.19 eV per atom below their measured enthalpies.", "The cohesive energy is relative to free atoms, and not to free molecules.", "An organic compound can lie far above the hull and still keep, since its bonds change only over high barriers.", "The groups are judged by their atoms' distances, and leave out bonds to metals.", "A label such as H1 counts that element's sites, in the structure's order.", "Our list of phases has no other structure of this formula, so none was compared.", "Without a U, the gap in r²SCAN+rVV10 of a compound with moments on an open d shell can be several times too narrow.", "r²SCAN+rVV10 can choose the wrong magnetic order, or give one to a crystal that really has none."], "caution": "Some of these results are doubtful; see the notes after them.", "values": {"formation_energy_eV_per_atom": -0.529, "energy_above_hull_meV_per_atom": 117, "cohesive_energy_eV_per_atom": 4.01, "band_gap_eV": 2.21, "gap_is_direct": false, "least_direct_gap_eV": 2.29, "density_g_per_cm3": 1.63, "volume_Å3_per_atom": 9.7, "magnetic_order": "ferromagnetic", "kind_of_order_is_decided_in_this_method": false, "net_moment_μB_per_formula_unit": 1.0, "covalent_groups_of_non_metals_per_formula_unit": {"C2H7N": 2}, "dimensions_of_bonding": 0, "is_polar": false, "nearest_neighbours_Å": {"N–H": 1.02, "H–C": 1.09, "V–O": 1.59, "V–Cl": 2.3}, "neighbours": {"N": "1 H at 1.02 Å, 2 C at 1.47 Å (C–N–C 111°) and 1 V at 2.15 Å", "H1, H3, H4, H5, H6 and H7": "1 C at 1.09 Å", "H2": "1 N at 1.02 Å, facing 1 O at 2.17 Å (N–H···O 141°)", "V": "1 O at 1.59 Å, 2 N at 2.15 Å and 2 Cl at 2.30 Å", "C1 and C2": "3 H at 1.09 Å and 1 N at 1.47 Å", "O": "1 V at 1.59 Å", "Cl": "1 V at 2.30 Å"}, "lowest_mixture_of_other_formulas": [{"formula": "NH4Cl", "space_group": "P-43m", "share_of_atoms": 0.417, "formation_energy_eV_per_atom": -0.706, "structure_is_from": "the Materials Project"}, {"formula": "CH4", "space_group": "I-43m", "share_of_atoms": 0.359, "formation_energy_eV_per_atom": -0.258, "structure_is_from": "the Materials Project"}, {"formula": "C", "share_of_atoms": 0.095}, {"formula": "V2O3", "space_group": "C2/c", "share_of_atoms": 0.069, "formation_energy_eV_per_atom": -2.703, "structure_is_from": "the Materials Project"}, {"formula": "NH4VCl3", "space_group": "P6_3", "share_of_atoms": 0.042, "formation_energy_eV_per_atom": -1.066, "structure_is_from": "our own calculations"}, {"formula": "VN", "space_group": "P-6m2", "share_of_atoms": 0.018, "formation_energy_eV_per_atom": -1.436, "structure_is_from": "the Materials Project"}], "energy_above_that_mixture_meV_per_atom": 117}, "measured": ["Measured at 180 K: a = 16.693 Å, b = 9.647 Å, c = 6.578 Å and β = 111.99° (Lorber and Vendier, Dalton Transactions, 2009; COD 7001948). The relaxed volume is 5.2% smaller. In the measured cell, the relaxed fractional coordinates put every atom but H within 0.07 Å of its measured place, and every H within 0.22 Å. A measured place of H is often rough, above all where it was found with X-rays, which hardly see H and put it too near the atom that it is bonded to.", "Measured: volume 10.23 Å³/atom (180 K, diffraction)."], "structure": {"cell": {"a": 16.529, "b": 9.438, "c": 6.486, "beta": 113}, "sites": [["N", "8f", 0.097, 0.2094, 0.1127], ["H", "8f", 0.0648, 0.4226, 0.0218], ["H", "8f", 0.0649, 0.1786, 0.9498], ["H", "8f", 0.1541, 0.0072, 0.1941], ["H", "8f", 0.1527, 0.3965, 0.2853], ["H", "8f", 0.1695, 0.3702, 0.0328], ["H", "8f", 0.2196, 0.1345, 0.1254], ["H", "8f", 0.2093, 0.144, 0.3871], ["V", "4e", 0, 0.172, 0.25], ["C", "8f", 0.1227, 0.359, 0.1131], ["C", "8f", 0.1749, 0.1175, 0.2107], ["O", "4e", 0, 0.0041, 0.25], ["Cl", "8f", 0.0973, 0.2656, 0.5818]], "relaxed_in": "r²SCAN+rVV10", "before_relaxation": {"source": "a measured one from the Crystallography Open Database", "space_group": "C2/c", "cell": {"a": 16.693, "b": 9.647, "c": 6.578, "beta": 111.99}, "sites": [["N", "8f", 0.0961, 0.214, 0.111], ["H", "8f", 0.0686, 0.4196, 0.0495], ["H", "8f", 0.0695, 0.1922, 0.9754], ["H", "8f", 0.1541, 0.0233, 0.1994], ["H", "8f", 0.1564, 0.3905, 0.2638], ["H", "8f", 0.1569, 0.3709, 0.0177], ["H", "8f", 0.2092, 0.1301, 0.1091], ["H", "8f", 0.2087, 0.1497, 0.3552], ["V", "4e", 0, 0.1763, 0.25], ["C", "8f", 0.1216, 0.3606, 0.1105], ["C", "8f", 0.1734, 0.1216, 0.2012], ["O", "4e", 0, 0.0114, 0.25], ["Cl", "8f", 0.0965, 0.263, 0.5772]]}}, "notes_on_the_results": {"notes": ["DFT reaches this structure both by itself and after a learned potential has taken the relaxation's first steps. No distortion of lower symmetry was looked for, except any that an order of spins or orbitals brings, so the crystal may be unstable against one.", "Another state ties with parallel spins, which are shown by convention.", "The lowest orders that were compared lie within 1 meV per magnetic atom of each other, so in this method the crystal would order only below about 10 K, if at all, unless other pairs of spins couple more strongly.", "Its volume ends 5% smaller than in the measured structure from which it began. The calculation leaves out thermal and zero-point expansion.", "The strongest bonds, judged by their lengths, form separate VC₄ON₂H₁₄Cl₂ groups, and the shortest contact between those is H–O at 2.17 Å. Between atoms other than H it is N–O at 3.04 Å.", "The formation energy is relative to N₂ molecules, H₂ molecules, bcc V, graphite, O₂ molecules and Cl₂ molecules.", "The relaxed crystal is itself among the listed phases, and the Materials Project or the COD lists a sample in its space group.", "The magnetic order is undecided, since the lowest states are too close to rank with confidence.", "The gap depends on the order: in r²SCAN+rVV10 and on the same k-points, another state, with opposed spins and no net moment, has a gap that is 0.12 eV wider.", "The band gap is indirect, from the zone-boundary point k = (0.5, 0.5, −0.5) to Γ. Both edges of the gap belong to the majority spin. The least direct gap within one spin lies at a point near k = (0.43, 0, 0.4). Here k is in the reciprocal axes of the conventional cell."]}, "run_times": {"relaxation_and_ground_state": ["The learned potential PET-OMat, first guess at the structure, which DFT may not use (48 atoms): 21 s on 4 vCPUs (AMD EPYC).", "r²SCAN+rVV10 single point, 14 runs: from 6 s (48 atoms, 16 k-points, light settings) to 18 s (96 atoms, 18 k-points, spin-polarised, light settings) on 16 vCPUs (AMD EPYC), summing to 2.7 min.", "r²SCAN+rVV10 relaxation, 6 runs (spin-polarised): from 12 s (48 atoms, 24 k-points, 2 steps) to 45 s (96 atoms, 48 k-points, 2 steps) on 16 vCPUs (AMD EPYC), summing to 2.7 min.", "r²SCAN+rVV10 single point with band energies, 2 runs (48 atoms, 96 k-points, spin-polarised): 26 s (bands at 30 k-points) and 36 s (bands at 64 k-points) on 16 vCPUs (AMD EPYC).", "Together these used 1.7 vCPU-hours."]}}